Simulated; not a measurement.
{"formula": "BaLaInS4", "space_group": "P2_1/m", "property": "spin–orbit splittings at the band edges", "method": {"name": "r²SCAN with spin–orbit coupling", "program": "dft", "known_error": "In our tests on 11 semiconductors with no atom heavier than tellurium, r²SCAN's split-off energies were typically 5% under the measured ones (in Carrier and Wei, arXiv:cond-mat/0403409), while its gaps are usually too narrow, and its spin splittings have had only one test against measurement (Sakano et al., arXiv:1205.3005)."}, "notes": ["The bands, and so the gap, were made self-consistent with spin–orbit coupling, with no atom moved.", "The crystal has an inversion, which with time reversal keeps every level twofold, so no band's spins are split.", "Coordinates of k are in the reciprocal axes of the conventional cell.", "The remaining notes are on the crystal's structure and ground state.", "The gap in r²SCAN+rVV10 is typically 20 to 30% too narrow, by our tests."], "structure": {"cell": {"a": 6.905, "b": 6.819, "c": 8.552, "beta": 107.59}, "sites": [["Ba", "2e", 0.2498, 0.25, 0.0586], ["La", "2e", 0.2235, 0.25, 0.5563], ["In", "2e", 0.7625, 0.25, 0.6813], ["S", "2e", 0.5434, 0.25, 0.401], ["S", "2e", 0.5623, 0.25, 0.8685], ["S", "4f", 0.0138, 0.514, 0.7297]], "relaxed_in": "r²SCAN+rVV10", "starting_structure": "a calculated one from the Alexandria database"}, "values": {"r²SCAN_gap_without_the_coupling_eV": 2.01, "r²SCAN_gap_with_the_coupling_eV": 2.01, "valence_top_at": "Γ", "conduction_bottom_at": "zone-boundary point k = (0.5, 0, 0)", "valence_spin_splitting_meV": 0, "valence_spin_splitting_coefficient_α_eV_Å": 0, "conduction_spin_splitting_meV": 0, "conduction_spin_splitting_coefficient_α_eV_Å": 0}, "ground_state": {"method": "r²SCAN+rVV10", "program": "dft", "energy_above_hull_meV_per_atom": 88, "magnetic_order": "none"}, "notes_on_the_results": {"notes": ["Without the coupling, neither edge is a threefold level that lies clear of the other bands, so no split-off energy is given."]}, "run_times": {"this_property": ["r²SCAN single point, 2 runs (14 atoms): 10 s (24 k-points) and 20 s (96 k-points) on 4 vCPUs (AMD EPYC).", "r²SCAN single point with band energies (14 atoms, 24 k-points, bands at 85 k-points): 14 s on 16 vCPUs (AMD EPYC).", "r²SCAN single point with band energies, 2 runs (14 atoms, 24 k-points): 16 s (bands at 31 k-points) and 16 s (bands at 30 k-points) on 4 vCPUs (AMD EPYC).", "r²SCAN+SOC single point with band energies (14 atoms, 24 k-points, with a search for the band edges over many further k-points): 19 s on 16 vCPUs (AMD EPYC).", "Together these used 13 vCPU-minutes."]}}